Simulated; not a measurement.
{"formula": "TaPd6Te", "space_group": "P4/mmm", "property": "electric field gradients and quadrupole couplings", "method": {"name": "r²SCAN", "program": "our DFT code", "known_error": "In our tests on 74 crystals, 83 quadrupole couplings of various elements lay typically 10% from the measured ones, and within 25% four times in five, though small ones can be far off."}, "notes": ["The gradients are for atoms at rest. Vzz is the tensor's principal value of largest size. A coupling is the size of eQVzz/h, for the isotope's tabulated quadrupole moment Q (Stone, IAEA, INDC(NDS)-0833, 2021). A site's number counts its element's sites in the structure's order.", "Spin–orbit coupling is left out, which can move the gradients at and beside Ta and Te. In our tests it moved some heavy elements' by next to nothing, and Bi's in Bi₂Se₃ by over half."], "caution": "Some of these results are doubtful; see the notes after them.", "values": {"sites": {"Ta": {"Vzz_1e21_V_per_m2": -0.58, "asymmetry": 0.0, "isotope": "181Ta", "quadrupole_coupling_size_MHz": 44.2, "highest_NQR_line_MHz": 9.47}, "Pd1": {"Vzz_1e21_V_per_m2": -10.4, "asymmetry": 0.0, "Vzz_axis": "along c", "isotope": "105Pd", "quadrupole_coupling_size_MHz": 166, "highest_NQR_line_MHz": 49.9}, "Pd2": {"Vzz_1e21_V_per_m2": -7.44, "asymmetry": 0.0, "Vzz_axis": "along c", "isotope": "105Pd", "quadrupole_coupling_size_MHz": 119, "highest_NQR_line_MHz": 35.6}, "Pd3": {"Vzz_1e21_V_per_m2": -9.01, "asymmetry": 0.07, "Vzz_axis": "at right angles to c", "isotope": "105Pd", "quadrupole_coupling_size_MHz": 144, "highest_NQR_line_MHz": 43.1}, "Te": {"Vzz_1e21_V_per_m2": -4.31, "asymmetry": 0.0}}}, "structure": {"cell": {"a": 3.969, "c": 8.208}, "sites": [["Ta", "1a", 0, 0, 0], ["Pd", "1c", 0.5, 0.5, 0], ["Pd", "1d", 0.5, 0.5, 0.5], ["Pd", "4i", 0, 0.5, 0.2279], ["Te", "1b", 0, 0, 0.5]], "relaxed_in": "r²SCAN", "starting_structure": "a calculated one from the Alexandria database"}, "ground_state": {"method": "r²SCAN", "program": "our DFT code", "energy_above_hull_meV_per_atom": 47, "magnetic_order": "none"}, "notes_on_the_results": {"notes": ["By Löwdin's projections, Pd1's d orbitals hold 9.26 electrons, and dxy + dx²−y² − (dxz + dyz)/2 − dz² is −0.12, with z along the axis of Vzz; Pd2's d orbitals hold 9.39 electrons, and dxy + dx²−y² − (dxz + dyz)/2 − dz² is −0.12, with z along the axis of Vzz; Pd3's d orbitals hold 9.31 electrons, and dxy + dx²−y² − (dxz + dyz)/2 − dz² is −0.08, with z along the axis of Vzz. These counts move charge from anions to cations, so they compare only between sites with like neighbours, and to about 0.03 electron. A positive imbalance makes Vzz more positive, but uneven p orbitals, which aren't counted, often outweigh it.", "The gradient at Pd1, Pd2 and Pd3 is what is left of large parts that cancel. In our repeats of gradients over 0.3 × 10²¹ V/m² that passed our other checks, our DFT code's and VASP's sizes differed by over a quarter at 3 of 36 sites of Pd and 12 of 55 of Pt.", "At Ta and Te, a coarser mesh of k-points may change the gradient by up to a quarter, or by 0.04 × 10²¹ V/m² where it is small."]}, "run_times": {"this_property": ["Our DFT code, r²SCAN single point with electric field gradients (8 atoms, 3,072 k-points): 16 s on 16 vCPUs (AMD EPYC).", "Our DFT code, r²SCAN single point with electric field gradients (8 atoms, 1,440 k-points): 28 s on 4 vCPUs (AMD EPYC).", "Our DFT code, r²SCAN single point (8 atoms, 648 k-points): 21 s on 4 vCPUs (AMD EPYC).", "Together these used 7.5 vCPU-minutes."]}}